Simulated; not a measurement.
{"formula": "ZrNb2V9", "space_group": "R-3m", "property": "Bader charges", "method": {"name": "r²SCAN, with Bader's analysis of the density", "program": "our DFT code", "known_error": "In our tests on over 100 crystals, our DFT code's and VASP's mean charges of an element differed by 0.01 e in the median, and by about 0.3 e at most, in perchlorates, where our DFT code's match a calculation with all the electrons."}, "notes": ["Sites are numbered by element in the order of the structure's list, and are given only where an element's atoms differ by 0.05 e or more.", "A Bader charge is not an oxidation state: in a salt it's usually smaller, and in an alloy it also counts how the atoms share the space.", "Our own script averages the atoms' charges, and gives any maximum of the density on a bond between two like atoms of a non-metal or metalloid to those atoms.", "Electrons between the atoms, as in an electride, count as an atom's unless the density has a maximum there."], "structure": {"cell": {"a": 5.22, "c": 23.336}, "sites": [["Zr", "3a", 0, 0, 0], ["Nb", "6c", 0, 0, 0.1455], ["V", "3b", 0, 0, 0.5], ["V", "6c", 0, 0, 0.3329], ["V", "18h", 0.1649, 0.8351, 0.25]], "relaxed_in": "r²SCAN", "starting_structure": "a calculated one from the Alexandria database"}, "values": {"mean_charges_e": {"Zr": 1.46, "Nb": 0.35, "V": -0.24}, "charges_of_unlike_sites_e": {"V1": -0.21, "V2": -0.46, "V3": -0.17}, "mean_basin_volumes_Å3": {"Zr": 15.1, "Nb": 18.2, "V": 14.7}}, "ground_state": {"method": "r²SCAN", "program": "our DFT code", "energy_above_hull_meV_per_atom": 104, "magnetic_order": "none"}, "run_times": {"this_property": ["Our DFT code, r²SCAN single point with Bader charges (12 atoms, 500 k-points): 41 s on 4 vCPUs (AMD EPYC)."]}}